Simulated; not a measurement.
{"material": "amorphous Si₂Tb₂O₇ on InP", "family": "amorphous insulators on silicon, germanium and other cubic channels", "design": {"channel": "InP", "host": "Si", "guest": "Tb", "share": 0.5, "nitrogen": 0}, "what": "one cell of amorphous Si₂Tb₂O₇", "formula": "Tb20O70Si20", "method": "Quenched from the melt with the learned potential PET-MAD, which also gave the vibrations, and relaxed with its cell in r²SCAN (our DFT code). The gap with vibrations is from one snapshot, so its difference from the gap at rest is noisy. A gap is at Γ. It passes over one filled level for every 20 anions, and up to as many empty ones that are spread over fewer than ten atoms. The optical permittivity is from r²SCAN in VASP.", "check_against_measurements": {"summary": "This method failed its check, against internal photoemission from one group on 12 channels and photoemission from seven groups on silicon. Between channels, a change in the insulator's conduction edge over the channel's valence edge was 0.68 eV off (root mean square), where 0.5 was allowed and predicting no change gives 0.70. A change of insulator was 0.69 eV off for electrons, against 0.64, and 0.87 for holes, against 0.92. Without silica, both were about twice as far off as predicting no change. Against internal photoemission, the conduction edges of insulators other than silica lay 0.5 eV too low on silicon, on average, and 0.5 eV too high on germanium. Barriers for holes were 0.7 eV too high on average, and Al₂O₃'s and HfO₂'s on silicon 0.9 to 2.3 eV too high. Nine of the alloy channels weren't compared, SiGe among them. The channel's gap, which the barrier for electrons subtracts, is unchecked, as are the density, the permittivity and the bonds.", "properties": {}}, "known_limit": "Where our DFT code holds a lanthanide's 4f shell in the core, it uses pslibrary's PAW files with an added f projector. That projector was set by agreement with VASP, so a repeat in VASP isn't wholly independent.", "caveats": ["The learned potential treated Tb as Y. DFT has Tb with its 4f shell in the core, so the edges leave out any 4f levels.", "By our own rule, a cell is partly crystallised if its cations' strongest Bragg peak is over half a perfect crystal's. Glassy ones have 0.15 to 0.4 of it, and some lie between.", "The hybrid's gaps of these glasses can miss those of real films by about 2 eV either way. Silica's is 9.9 eV against a measured 8.9 (Afanas'ev and Stesmans, 2000)."], "quench_ps": 13.8, "partly_crystallised": false, "density_g_cm3": 5.198, "optical_permittivity_zz": 3.003, "gap_ev": {"r2scan": 4.372, "hse06": 5.438, "dielectric_dependent_pbe0": 6.966, "dielectric_dependent_pbe0_with_vibrations": 7.543}, "cations": {"Si": {"anions_around": 4.0, "median_bond_angstrom": 1.631}, "Tb": {"anions_around": 6.7, "median_bond_angstrom": 2.342}}, "largest_force_left_ev_angstrom": 0.063, "structure_from_learned_potential": {"lattice_angstrom": [[11.635, 0.0, 0.0], [0.0, 11.635, 0.0], [0.0, 0.0, 11.635]], "sites_fractional": [["Tb", 0.6546, 0.1158, 0.9575], ["O", 0.7832, 0.9124, 0.3188], ["O", 0.9157, 0.7009, 0.5355], ["Tb", 0.5401, 0.8103, 0.9869], ["Si", 0.8907, 0.0145, 0.6133], ["Tb", 0.9156, 0.5322, 0.4616], ["O", 0.3438, 0.2705, 0.497], ["Si", 0.1688, 0.6079, 0.315], ["Si", 0.1052, 0.3608, 0.2549], ["O", 0.6624, 0.992, 0.146], ["Si", 0.811, 0.7695, 0.5918], ["O", 0.1222, 0.7208, 0.2401], ["O", 0.7367, 0.1306, 0.3022], ["Si", 0.617, 0.7118, 0.7267], ["Si", 0.1729, 0.5116, 0.9368], ["Si", 0.6156, 0.0814, 0.25], ["O", 0.8467, 0.6887, 0.9741], ["O", 0.8932, 0.5546, 0.2496], ["Si", 0.2792, 0.8459, 0.5978], ["O", 0.544, 0.016, 0.3436], ["O", 0.1226, 0.9346, 0.8253], ["O", 0.6858, 0.0672, 0.7766], ["O", 0.5535, 0.568, 0.2285], ["Tb", 0.9302, 0.3094, 0.7174], ["O", 0.8533, 0.4064, 0.8707], ["O", 0.9746, 0.4991, 0.6602], ["Si", 0.8292, 0.8275, 0.976], ["O", 0.9152, 0.1117, 0.7066], ["O", 0.231, 0.5963, 0.0371], ["O", 0.4306, 0.3485, 0.6833], ["O", 0.4391, 0.733, 0.1416], ["O", 0.7366, 0.3372, 0.675], ["O", 0.3876, 0.8392, 0.5114], ["O", 0.7064, 0.8844, 0.9542], ["Tb", 0.382, 0.3199, 0.8739], ["Tb", 0.3908, 0.5243, 0.1224], ["O", 0.5429, 0.2298, 0.8638], ["O", 0.3613, 0.7853, 0.9201], ["O", 0.085, 0.2488, 0.6195], ["O", 0.5223, 0.0397, 0.6369], ["Si", 0.868, 0.4196, 0.2182], ["O", 0.7456, 0.3728, 0.2465], ["O", 0.286, 0.4991, 0.581], ["O", 0.3593, 0.2249, 0.0515], ["Tb", 0.5595, 0.9037, 0.4889], ["Tb", 0.3893, 0.6271, 0.8114], ["O", 0.1013, 0.5831, 0.4341], ["O", 0.5227, 0.7436, 0.3688], ["Tb", 0.2478, 0.7929, 0.079], ["O", 0.2102, 0.3791, 0.9585], ["Si", 0.8885, 0.3155, 0.9724], ["O", 0.03, 0.7228, 0.776], ["O", 0.2525, 0.1543, 0.8365], ["Si", 0.4183, 0.2361, 0.1743], ["O", 0.8788, 0.3209, 0.5143], ["O", 0.1938, 0.1011, 0.4247], ["Tb", 0.0994, 0.9379, 0.4011], ["O", 0.5205, 0.6451, 0.6539], ["O", 0.2494, 0.9754, 0.043], ["O", 0.5469, 0.1724, 0.1692], ["O", 0.0359, 0.5377, 0.9478], ["O", 0.1379, 0.4941, 0.2269], ["O", 0.2754, 0.9647, 0.6673], ["Si", 0.7424, 0.3539, 0.5361], ["O", 0.7557, 0.6876, 0.7032], ["O", 0.3067, 0.6097, 0.322], ["O", 0.1207, 0.2639, 0.164], ["O", 0.1725, 0.3144, 0.3713], ["O", 0.4693, 0.4589, 0.4772], ["Si", 0.5399, 0.7048, 0.2399], ["Tb", 0.1295, 0.6162, 0.6391], ["Tb", 0.5834, 0.2228, 0.6786], ["Tb", 0.1651, 0.1938, 0.0032], ["O", 0.7056, 0.7934, 0.5101], ["O", 0.5074, 0.9724, 0.872], ["Si", 0.7404, 0.8803, 0.1904], ["Tb", 0.9937, 0.6383, 0.1001], ["O", 0.0811, 0.7791, 0.9938], ["Si", 0.0436, 0.8296, 0.8668], ["O", 0.9714, 0.3594, 0.3058], ["Si", 0.8217, 0.0405, 0.3659], ["O", 0.6005, 0.8505, 0.7047], ["O", 0.6512, 0.7732, 0.1788], ["O", 0.6376, 0.2776, 0.4863], ["Si", 0.2726, 0.2126, 0.3934], ["Tb", 0.5935, 0.412, 0.3401], ["O", 0.0186, 0.0109, 0.5498], ["Si", 0.5808, 0.9814, 0.7499], ["O", 0.7318, 0.4805, 0.4768], ["O", 0.2917, 0.7253, 0.6701], ["O", 0.445, 0.3665, 0.2132], ["O", 0.165, 0.8177, 0.52], ["O", 0.2151, 0.5484, 0.8085], ["O", 0.8021, 0.0496, 0.5054], ["O", 0.0005, 0.2497, 0.9165], ["Tb", 0.0187, 0.2136, 0.4546], ["O", 0.9185, 0.8891, 0.892], ["O", 0.9557, 0.0597, 0.3384], ["O", 0.8553, 0.8877, 0.6543], ["Tb", 0.3112, 0.9716, 0.868], ["Tb", 0.1292, 0.0893, 0.7017], ["Si", 0.3772, 0.3944, 0.5617], ["O", 0.8548, 0.8544, 0.1161], ["O", 0.4291, 0.4919, 0.9435], ["O", 0.7897, 0.2238, 0.0003], ["Tb", 0.4059, 0.6406, 0.4909], ["O", 0.5817, 0.685, 0.8588], ["O", 0.9152, 0.395, 0.0891], ["O", 0.3458, 0.1801, 0.2807], ["Tb", 0.8957, 0.5822, 0.8174]]}, "structure_after_r2scan": {"lattice_angstrom": [[12.009, 0.05, -0.145], [0.05, 11.159, -0.141], [-0.145, -0.141, 11.59]], "sites_fractional": [["Tb", 0.6654, 0.1214, 0.9673], ["O", 0.771, 0.9008, 0.3246], ["O", 0.8982, 0.7124, 0.5183], ["Tb", 0.5446, 0.8038, 0.9843], ["Si", 0.8948, 0.0117, 0.6115], ["Tb", 0.916, 0.5323, 0.4554], ["O", 0.3251, 0.2656, 0.5056], ["Si", 0.1641, 0.6093, 0.3209], ["Si", 0.098, 0.3559, 0.2496], ["O", 0.6443, 0.9829, 0.1544], ["Si", 0.796, 0.7715, 0.5848], ["O", 0.1177, 0.7338, 0.2578], ["O", 0.7419, 0.1278, 0.2976], ["Si", 0.6157, 0.7063, 0.719], ["Si", 0.1761, 0.5076, 0.9353], ["Si", 0.6157, 0.0836, 0.2607], ["O", 0.8579, 0.6933, 0.9747], ["O", 0.8965, 0.5633, 0.2484], ["Si", 0.2782, 0.8423, 0.6011], ["O", 0.5465, 0.0373, 0.3619], ["O", 0.1196, 0.9481, 0.8304], ["O", 0.6848, 0.0723, 0.7835], ["O", 0.5372, 0.5701, 0.2693], ["Tb", 0.9331, 0.3147, 0.7093], ["O", 0.8602, 0.408, 0.8668], ["O", 0.9783, 0.5094, 0.6522], ["Si", 0.832, 0.8367, 0.9796], ["O", 0.9196, 0.1148, 0.7051], ["O", 0.2203, 0.6014, 0.0417], ["O", 0.4314, 0.3533, 0.6893], ["O", 0.4451, 0.7264, 0.1366], ["O", 0.7432, 0.3531, 0.6715], ["O", 0.3875, 0.8201, 0.526], ["O", 0.7091, 0.8871, 0.9528], ["Tb", 0.3835, 0.3096, 0.8804], ["Tb", 0.3782, 0.5262, 0.1242], ["O", 0.5548, 0.2431, 0.8768], ["O", 0.3682, 0.7774, 0.9274], ["O", 0.0824, 0.2555, 0.6084], ["O", 0.5149, 0.0529, 0.6523], ["Si", 0.8687, 0.4251, 0.21], ["O", 0.7474, 0.38, 0.2279], ["O", 0.3052, 0.5159, 0.5827], ["O", 0.365, 0.21, 0.0564], ["Tb", 0.5457, 0.9148, 0.5007], ["Tb", 0.3942, 0.6136, 0.7972], ["O", 0.1004, 0.5774, 0.437], ["O", 0.5112, 0.7813, 0.3543], ["Tb", 0.255, 0.8019, 0.0795], ["O", 0.2214, 0.3766, 0.9724], ["Si", 0.9036, 0.3157, 0.966], ["O", 0.0307, 0.7313, 0.7794], ["O", 0.2617, 0.1547, 0.8318], ["Si", 0.4135, 0.2318, 0.1833], ["O", 0.8772, 0.3197, 0.5095], ["O", 0.1851, 0.0877, 0.4139], ["Tb", 0.0916, 0.911, 0.3974], ["O", 0.5222, 0.6379, 0.6421], ["O", 0.2546, 0.9821, 0.0257], ["O", 0.549, 0.188, 0.1908], ["O", 0.0429, 0.5331, 0.9352], ["O", 0.1279, 0.4957, 0.2248], ["O", 0.2684, 0.9781, 0.6492], ["Si", 0.7454, 0.3548, 0.5314], ["O", 0.7508, 0.6838, 0.6949], ["O", 0.2981, 0.6092, 0.3189], ["O", 0.1147, 0.2535, 0.1582], ["O", 0.1658, 0.3105, 0.3667], ["O", 0.4704, 0.4338, 0.4723], ["Si", 0.5398, 0.71, 0.2402], ["Tb", 0.1379, 0.6186, 0.6416], ["Tb", 0.5927, 0.2385, 0.6906], ["Tb", 0.1728, 0.1735, 0.0005], ["O", 0.6862, 0.7941, 0.5107], ["O", 0.5079, 0.975, 0.8781], ["Si", 0.7329, 0.8725, 0.1927], ["Tb", 0.0056, 0.6325, 0.0966], ["O", 0.0851, 0.7908, 0.0009], ["Si", 0.0432, 0.8413, 0.8744], ["O", 0.9679, 0.3555, 0.2986], ["Si", 0.822, 0.0316, 0.3643], ["O", 0.5959, 0.852, 0.7072], ["O", 0.6542, 0.7544, 0.1739], ["O", 0.6459, 0.2684, 0.4866], ["Si", 0.2626, 0.2044, 0.3938], ["Tb", 0.5977, 0.3889, 0.3319], ["O", 0.0173, 0.9959, 0.5511], ["Si", 0.5786, 0.9873, 0.7591], ["O", 0.731, 0.4805, 0.4645], ["O", 0.282, 0.7553, 0.7115], ["O", 0.4301, 0.3698, 0.2207], ["O", 0.1705, 0.796, 0.5242], ["O", 0.2217, 0.537, 0.8077], ["O", 0.8116, 0.0549, 0.5027], ["O", 0.0128, 0.2506, 0.909], ["Tb", 0.0143, 0.2056, 0.4446], ["O", 0.9213, 0.903, 0.9032], ["O", 0.9514, 0.0391, 0.3335], ["O", 0.8423, 0.8902, 0.6559], ["Tb", 0.3141, 0.9536, 0.8472], ["Tb", 0.1293, 0.0969, 0.7006], ["Si", 0.3784, 0.3917, 0.5633], ["O", 0.8464, 0.8657, 0.1216], ["O", 0.4255, 0.4954, 0.9482], ["O", 0.8106, 0.2201, 0.998], ["Tb", 0.4322, 0.6288, 0.46], ["O", 0.5841, 0.675, 0.8501], ["O", 0.9246, 0.4056, 0.0837], ["O", 0.3419, 0.1729, 0.2857], ["Tb", 0.8982, 0.5904, 0.8101]]}, "run_times": ["r²SCAN and HSE06 on the channel's crystal in our DFT code (8 atoms): 28 s on 16 vCPUs (AMD EPYC).", "melt, quench and vibrations of the glass with PET-MAD, 6 runs (110 atoms): 1,655 to 3,302 s each on 4 vCPUs (AMD EPYC).", "r²SCAN relaxation of the glass in our DFT code, 6 runs (110 atoms): 213 to 869 s each on 16 vCPUs (AMD EPYC, Intel Xeon).", "levels of the glass in our DFT code, once with HSE06 and twice with dielectric-dependent PBE0, 6 runs (110 atoms): 219 to 631 s each on 16 vCPUs (AMD EPYC, Intel Xeon).", "melt and quench of the insulator on the channel with PET-MAD, 10 runs (243 atoms): 1,167 to 7,077 s each on 16 vCPUs (AMD EPYC).", "r²SCAN relaxation of the stack in our DFT code, 10 runs (243 atoms): 232 to 1,166 s each on 16 vCPUs (Intel Xeon)."]}